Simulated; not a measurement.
{"material": "amorphous SiO₂/largely crystalline HfO₂ with an oxide layer of 75% W and 25% Y", "family": "dipole layers between amorphous silica and largely crystalline hafnia", "design": {"dopant": "Y", "codopant": "W", "share": 75}, "added_cations_1e14_per_cm2": {"W": 5.44, "Y": 1.81}, "method": "Learned potentials made this structure. NEP89 quenched the two films, and PET-MAD relaxed them, and then, with every mass set to 25 u, melted the middle of the stack at 5000 K, held it at 3200 K for 4.5 ps, cooled it to 1400 K in 9 ps and then to 100 K, and relaxed it. r²SCAN at 500 eV (PAW, Γ point, dipole correction) then relaxed it for up to 12 steps, towards 0.12 eV/Å. Atoms tagged 0 stayed where the potentials put them, and those tagged 2 moved as one body. The undoped stacks' and crystalline oxides' values were calculated beforehand in the DFT code, with the same PAW files. A threshold shift is the vacuum step of a blank, which is the same stack with a layer of HfO₂, less this stack's.", "check_against_measurements": "This method missed its check: for six elements, differences between mean shifts were 0.32 V off, where 0.25 was allowed and predicting no change gives 0.44. That supports a large change's direction, and not its size. The other quantities are unchecked. No measured shift was compared for W. Measured with Y alone, in other stacks: −0.14 V for 0.1 nm of its oxide, and −0.22 V for 0.7 nm (Zheng et al., IEEE Transactions on Electron Devices, 2022).", "limits": "There is no silicon channel, gate metal or fixed charge, and the layer was put at the interface by hand. The potentials have no explicit long-range electrostatics. PET-MAD's energies favour large dipoles more than r²SCAN's do, so it probably exaggerates differences between layers. The slab's free faces can set its gap. The melt's height is fixed by an assumed volume for each oxide, which the added thickness mostly repeats.", "note": "This is one small glass. Its step scatters from glass to glass by 0.6 to 1.2 V, depending on the layer, so only the mean of many is a prediction. A state's shares are as the DFT code divides it among the atoms, and another division would give other shares.", "zero_of_the_shifts": "The blank only adds HfO₂ to HfO₂, which should shift nothing, yet its vacuum step lies 0.26 ± 0.05 V from that of the stack with no layer, for an unknown cause. So the zero of these shifts is unsure by about that much, and those from the blank were mostly more negative than the measured ones. This layer's mean shift is negative from the blank and positive from the stack with no layer, so the calculation doesn't show which way it moves a threshold.", "threshold_shift_of_all_cells_V": {"mean": -0.235, "standard_error": 0.076, "cells": 127, "mean_from_the_stack_with_no_layer": 0.027}, "r2SCAN": {"vacuum_step_hafnia_less_silica_eV": -2.006, "slab_gap_eV": 2.59, "highest_filled_state_shares": {"O": 0.96, "Si": 0.0, "Hf": 0.03, "W": 0.01, "Y": 0.0}, "lowest_empty_state_shares": {"O": 0.39, "Si": 0.0, "Hf": 0.06, "W": 0.56, "Y": 0.0}, "threshold_shift_V": 0.457, "largest_force_left_eV_per_angstrom": 0.119, "dopants": {"W": {"effective_coordination_number": 4.3, "oxygen_bond_angstrom": 1.82, "share_of_its_oxygens_on_Si": 0.0, "share_of_its_oxygens_on_Hf": 0.58}, "Y": {"effective_coordination_number": 5.68, "oxygen_bond_angstrom": 2.278, "share_of_its_oxygens_on_Si": 0.17, "share_of_its_oxygens_on_Hf": 0.5}}, "Si_O_Si_bridges": 47, "oxygens_on_one_Si": 2, "O_O_bonds": 0}, "structure_from_the_learned_potentials": {"cell_angstrom": [10.5, 10.5, 31.0], "elements": "O O Si O O O O O O O Si O O O Si Si O O Si Si O O Si Si O O Si O Si Si O Si Si Si Si Si O Si Si O Si O Si O O O O O Si O O O O O O Si O O O O O O O Si O O Si O O O O O Hf O O Hf O O O O O Hf Hf Hf O Hf O O O O Hf O O O Hf O O Hf Hf O O O O O O O Hf O O O Hf Hf Hf O O O O O O O O Hf O O O Hf Hf Hf O Hf O Hf O O Hf O O O O Hf Hf Hf O O O O O W O O O W O O O O O O W O O Y W O Y O O W O O O O W", "tags": "01011101001011010000100101111100011100000000010100001111011111011111100021121221221111222221221111221121121221112112212122112112122221121122122111111111111111111111111111111", "positions_angstrom": [[8.918, 8.432, 8.636], [2.644, 4.832, 17.826], [9.775, 1.052, 7.403], [8.186, 10.375, 10.365], [8.725, 7.835, 11.15], [5.808, 0.421, 11.292], [4.837, 8.443, 8.234], [9.662, 6.521, 13.274], [6.283, 1.078, 8.85], [0.777, 1.049, 6.815], [6.027, 7.763, 13.318], [5.702, 6.305, 5.806], [0.8, 10.367, 10.994], [4.82, 6.58, 10.216], [7.134, 6.383, 6.678], [0.827, 10.03, 12.601], [3.78, 4.45, 5.551], [2.109, 9.531, 5.69], [1.842, 8.138, 6.532], [5.511, 2.351, 8.205], [7.598, 8.234, 13.539], [2.535, 3.349, 7.505], [4.111, 5.93, 6.202], [7.904, 3.951, 10.65], [6.579, 3.515, 7.982], [9.941, 9.232, 12.99], [0.522, 1.236, 10.181], [3.9, 4.977, 11.997], [9.038, 7.934, 12.741], [8.09, 8.793, 10.006], [4.159, 5.885, 7.826], [8.142, 3.76, 7.704], [2.794, 3.078, 9.074], [0.678, 2.492, 12.733], [2.409, 4.467, 11.624], [10.136, 5.1, 12.61], [8.94, 2.442, 7.103], [2.239, 0.499, 6.389], [9.228, 8.556, 7.046], [8.087, 7.658, 6.276], [5.133, 6.892, 8.669], [8.111, 5.044, 6.679], [3.501, 2.99, 6.24], [4.367, 2.756, 9.273], [4.866, 2.257, 6.73], [10.464, 2.314, 11.262], [2.849, 6.98, 5.883], [6.415, 4.603, 10.774], [3.508, 9.333, 8.564], [3.264, 0.193, 7.67], [6.653, 6.576, 8.22], [2.259, 8.384, 8.101], [6.453, 8.627, 10.169], [1.126, 5.423, 11.984], [2.174, 3.059, 12.401], [5.236, 9.441, 10.967], [0.204, 7.961, 6.588], [2.376, 4.317, 10.004], [7.601, 2.37, 10.878], [6.009, 6.313, 12.645], [5.041, 8.686, 12.395], [2.081, 9.152, 12.974], [8.663, 4.085, 9.215], [7.0, 0.986, 10.348], [3.828, 9.605, 10.143], [8.917, 4.708, 11.631], [5.285, 5.566, 11.4], [1.892, 1.806, 9.532], [10.387, 3.72, 13.494], [9.102, 10.183, 6.794], [2.8, 1.732, 5.458], [9.939, 0.973, 9.023], [10.297, 7.977, 25.116], [1.768, 0.262, 21.907], [8.421, 2.708, 18.653], [6.796, 2.729, 25.118], [1.27, 5.525, 21.805], [1.55, 4.022, 25.49], [3.297, 1.254, 23.728], [5.007, 6.298, 18.119], [10.295, 9.228, 23.532], [3.297, 2.728, 25.116], [4.918, 0.5, 18.876], [10.238, 6.58, 20.89], [5.027, 7.74, 21.761], [10.109, 3.464, 21.538], [8.547, 1.583, 25.542], [3.297, 6.505, 23.73], [6.798, 6.504, 23.73], [8.545, 9.272, 25.49], [8.547, 5.392, 24.017], [9.082, 8.228, 21.067], [10.298, 6.506, 23.726], [1.546, 1.581, 25.54], [10.281, 9.958, 21.26], [4.966, 2.48, 22.175], [9.387, 10.149, 19.385], [8.26, 8.363, 18.904], [3.297, 7.978, 25.117], [5.046, 1.582, 25.542], [0.983, 6.36, 19.297], [10.006, 1.557, 20.908], [10.296, 1.255, 23.729], [6.107, 2.077, 19.881], [6.829, 10.103, 19.649], [5.047, 6.832, 25.542], [5.212, 6.286, 20.14], [6.796, 9.227, 23.533], [10.296, 3.979, 23.536], [7.304, 4.146, 14.202], [6.583, 9.075, 21.472], [6.806, 9.205, 15.835], [6.798, 7.977, 25.117], [1.21, 8.478, 20.903], [6.841, 4.657, 19.618], [5.043, 4.023, 25.49], [8.543, 4.024, 25.492], [5.706, 5.19, 21.839], [6.797, 1.255, 23.73], [10.167, 8.145, 17.811], [8.549, 6.831, 25.542], [5.047, 0.142, 24.017], [10.083, 4.273, 19.684], [1.63, 3.221, 21.062], [3.296, 3.978, 23.532], [3.019, 1.922, 21.557], [8.122, 1.22, 20.042], [1.546, 0.142, 24.015], [3.428, 1.444, 19.822], [5.046, 5.392, 24.018], [5.046, 9.272, 25.49], [8.545, 0.143, 24.017], [6.796, 3.977, 23.534], [6.76, 7.597, 20.041], [3.347, 8.78, 21.417], [1.545, 9.272, 25.488], [3.424, 10.264, 15.346], [8.27, 0.005, 21.881], [3.297, 9.226, 23.533], [10.297, 2.728, 25.118], [2.309, 4.974, 20.01], [1.546, 5.392, 24.018], [1.546, 6.832, 25.542], [3.702, 9.388, 19.542], [3.258, 5.961, 15.094], [5.647, 9.991, 17.18], [5.266, 4.73, 16.172], [4.68, 1.01, 15.598], [8.861, 6.345, 19.175], [0.722, 1.008, 13.39], [7.896, 2.887, 21.42], [6.114, 3.454, 21.261], [8.206, 4.766, 16.968], [4.245, 2.36, 14.639], [8.817, 10.006, 15.97], [5.449, 7.925, 14.822], [4.227, 4.282, 20.214], [1.181, 10.231, 17.264], [8.45, 4.548, 18.779], [6.723, 2.28, 16.208], [3.034, 7.549, 16.984], [2.983, 8.245, 14.648], [6.856, 3.966, 15.837], [6.101, 0.233, 14.688], [1.91, 8.258, 18.668], [3.263, 6.837, 20.263], [7.52, 7.94, 17.196], [10.422, 9.309, 16.457], [4.356, 1.629, 17.341], [8.979, 5.264, 21.855], [4.932, 10.283, 21.829], [0.754, 8.347, 15.251], [3.738, 5.824, 16.825]]}, "structure_after_r2SCAN": {"cell_angstrom": [10.5, 10.5, 31.0], "elements": "O O Si O O O O O O O Si O O O Si Si O O Si Si O O Si Si O O Si O Si Si O Si Si Si Si Si O Si Si O Si O Si O O O O O Si O O O O O O Si O O O O O O O Si O O Si O O O O O Hf O O Hf O O O O O Hf Hf Hf O Hf O O O O Hf O O O Hf O O Hf Hf O O O O O O O Hf O O O Hf Hf Hf O O O O O O O O Hf O O O Hf Hf Hf O Hf O Hf O O Hf O O O O Hf Hf Hf O O O O O W O O O W O O O O O O W O O Y W O Y O O W O O O O W", "tags": "01011101001011010000100101111100011100000000010100001111011111011111100021121221221111222221221111221121121221112112212122112112122221121122122111111111111111111111111111111", "positions_angstrom": [[8.918, 8.432, 8.636], [2.749, 5.011, 17.838], [9.775, 1.052, 7.403], [8.19, 10.396, 10.366], [8.766, 7.867, 11.144], [5.811, 0.446, 11.292], [4.837, 8.443, 8.234], [9.688, 6.542, 13.274], [6.283, 1.078, 8.85], [0.777, 1.049, 6.815], [6.072, 7.822, 13.334], [5.702, 6.305, 5.806], [0.806, 10.387, 11.0], [4.829, 6.598, 10.224], [7.134, 6.383, 6.678], [0.858, 10.073, 12.605], [3.78, 4.45, 5.551], [2.109, 9.531, 5.69], [1.842, 8.138, 6.532], [5.511, 2.351, 8.205], [7.651, 8.276, 13.524], [2.535, 3.349, 7.505], [4.111, 5.93, 6.202], [7.913, 3.972, 10.655], [6.579, 3.515, 7.982], [10.003, 9.234, 13.008], [0.525, 1.25, 10.177], [3.919, 4.981, 12.002], [9.086, 7.956, 12.727], [8.101, 8.815, 10.006], [4.159, 5.885, 7.826], [8.142, 3.76, 7.704], [2.794, 3.078, 9.074], [0.681, 2.518, 12.726], [2.427, 4.478, 11.622], [10.153, 5.119, 12.602], [8.94, 2.442, 7.103], [2.239, 0.499, 6.389], [9.228, 8.556, 7.046], [8.087, 7.658, 6.276], [5.133, 6.892, 8.669], [8.111, 5.044, 6.679], [3.501, 2.99, 6.24], [4.367, 2.756, 9.273], [4.866, 2.257, 6.73], [10.471, 2.336, 11.256], [2.849, 6.98, 5.883], [6.439, 4.65, 10.797], [3.508, 9.333, 8.564], [3.264, 0.193, 7.67], [6.653, 6.576, 8.22], [2.259, 8.384, 8.101], [6.465, 8.641, 10.188], [1.142, 5.434, 11.977], [2.182, 3.075, 12.409], [5.245, 9.464, 10.972], [0.204, 7.961, 6.588], [2.385, 4.32, 10.005], [7.592, 2.395, 10.881], [5.994, 6.369, 12.675], [5.071, 8.741, 12.425], [2.152, 9.253, 12.986], [8.663, 4.085, 9.215], [7.002, 1.007, 10.348], [3.834, 9.6, 10.146], [8.933, 4.734, 11.626], [5.297, 5.6, 11.42], [1.896, 1.807, 9.528], [10.394, 3.743, 13.491], [9.102, 10.183, 6.794], [2.8, 1.732, 5.458], [9.939, 0.973, 9.023], [10.366, 8.042, 25.161], [1.837, 0.359, 21.953], [8.512, 2.818, 18.687], [6.865, 2.794, 25.163], [1.315, 5.588, 21.84], [1.618, 4.087, 25.535], [3.365, 1.318, 23.774], [5.109, 6.491, 18.159], [10.364, 9.293, 23.577], [3.365, 2.792, 25.161], [5.002, 0.621, 18.886], [10.312, 6.691, 20.919], [5.112, 7.839, 21.788], [10.219, 3.59, 21.562], [8.616, 1.648, 25.587], [3.365, 6.569, 23.775], [6.866, 6.568, 23.775], [8.614, 9.337, 25.535], [8.616, 5.456, 24.062], [9.154, 8.344, 21.109], [10.366, 6.571, 23.771], [1.614, 1.646, 25.585], [10.35, 10.073, 21.292], [5.052, 2.578, 22.198], [9.464, 10.265, 19.422], [8.331, 8.469, 18.914], [3.366, 8.043, 25.162], [5.115, 1.646, 25.587], [1.065, 6.47, 19.338], [10.078, 1.675, 20.955], [10.365, 1.32, 23.775], [6.19, 2.184, 19.9], [6.903, 10.208, 19.69], [5.116, 6.896, 25.587], [5.291, 6.405, 20.172], [6.864, 9.292, 23.579], [10.364, 4.044, 23.581], [7.388, 4.292, 14.214], [6.68, 9.165, 21.505], [6.932, 9.358, 15.81], [6.867, 8.041, 25.162], [1.282, 8.583, 20.938], [6.942, 4.766, 19.642], [5.111, 4.087, 25.536], [8.612, 4.088, 25.537], [5.769, 5.273, 21.88], [6.866, 1.319, 23.775], [10.255, 8.284, 17.828], [8.618, 6.896, 25.587], [5.115, 0.206, 24.062], [10.167, 4.39, 19.715], [1.731, 3.316, 21.073], [3.365, 4.043, 23.577], [3.091, 2.005, 21.615], [8.208, 1.332, 20.073], [1.614, 0.207, 24.06], [3.539, 1.543, 19.897], [5.115, 5.457, 24.063], [5.114, 9.337, 25.535], [8.614, 0.208, 24.062], [6.865, 4.042, 23.579], [6.859, 7.69, 20.084], [3.431, 8.879, 21.445], [1.613, 9.337, 25.533], [3.539, 10.469, 15.339], [8.345, 0.109, 21.928], [3.365, 9.291, 23.578], [10.365, 2.792, 25.163], [2.394, 5.077, 20.019], [1.614, 5.457, 24.063], [1.614, 6.896, 25.587], [3.791, 9.494, 19.572], [3.37, 6.148, 15.132], [5.806, 10.188, 17.17], [5.377, 4.902, 16.226], [4.828, 1.173, 15.633], [8.952, 6.458, 19.18], [0.718, 1.041, 13.397], [7.964, 2.997, 21.472], [6.191, 3.556, 21.278], [8.297, 4.861, 16.97], [4.441, 2.553, 14.694], [8.922, 10.156, 15.958], [5.542, 8.055, 14.852], [4.322, 4.423, 20.203], [1.242, 10.419, 17.314], [8.541, 4.656, 18.789], [6.805, 2.409, 16.236], [3.152, 7.741, 17.028], [3.105, 8.435, 14.668], [6.933, 4.095, 15.844], [6.212, 0.366, 14.677], [1.983, 8.37, 18.706], [3.328, 6.945, 20.316], [7.596, 8.089, 17.204], [10.52, 9.469, 16.491], [4.421, 1.763, 17.383], [9.055, 5.373, 21.896], [5.008, 10.369, 21.893], [0.894, 8.517, 15.307], [3.85, 6.013, 16.855]]}, "run_times": ["melt and quench of 2 cells with the learned potential PET-MAD, 64 runs (173 atoms): 2,105 to 6,368 s each on 4 vCPUs (AMD EPYC, Intel Xeon).", "r²SCAN relaxation, 128 runs (173 atoms): 142 to 796 s each on 16 vCPUs (AMD EPYC, Intel Xeon).", "HSE06 single point, 4 runs (173 atoms): 520 to 941 s each on 16 vCPUs (AMD EPYC, Intel Xeon)."]}